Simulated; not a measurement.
{"formula": "Ca2N2F", "space_group": "C2/c", "property": "band gap", "method": {"name": "HSE06, without phonons or spin–orbit coupling", "program": "dft", "known_error": "In our tests HSE06 closed several narrow gaps, of up to 0.3 eV, and an optical one of 0.75 eV. A zero can also be false where the real crystal has a lower symmetry."}, "notes": ["The calculation keeps the crystal's symmetry, so it could miss a gap that needs orbitals or charges to order, or atoms to pair."], "values": {"band_gap_eV": 0.0}, "structure": {"cell": {"a": 12.488, "b": 4.065, "c": 6.13, "beta": 108.46}, "sites": [["Ca", "8f", 0.1397, 0.1736, 0.1146], ["N", "8f", 0.2186, 0.3738, 0.516], ["F", "4e", 0, 0.9319, 0.25]], "relaxed_in": "r²SCAN", "starting_structure": "a calculated one from the Alexandria database"}, "ground_state": {"method": "r²SCAN", "program": "dft", "energy_above_hull_meV_per_atom": 72, "band_gap_eV": 0.0, "magnetic_order": "none"}, "run_times": {"this_property": ["HSE06 single point with band energies (10 atoms, 135 k-points, bands at 12 k-points): 2.8 min on 16 vCPUs (AMD EPYC)."]}}